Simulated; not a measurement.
{"formula": "Ti2MnPdSb2", "space_group": "R3m", "property": "plasma frequency and Fermi velocity", "method": {"name": "r²SCAN", "program": "The DFT code and BoltzTraP2 26.3.1", "known_error": "In our tests on 28 metals, its plasma frequencies missed the measured ones by 13% in the median and were mostly too high, most of all in the magnets Fe and FeSn, at 1.7 and 2.6 times the measured."}, "notes": ["BoltzTraP2 interpolated the bands from 765 irreducible k-points. The sums over the Fermi surface are at 300 K, without spin–orbit coupling. The plasma frequency is Drude's, unscreened. All electrons are taken to have one mean free path λ, which isn't calculated. Correlations that make electrons heavier are left out.", "These are the figures of the magnetic order that is given, and can change much with that order.", "The remaining notes are on the crystal's structure and ground state.", "r²SCAN can give a metal moments that are too large, or that the real one lacks, and can choose the wrong order."], "values": {"plasma_frequency_eV": 1.33, "rms_fermi_velocity_1e5_m_per_s": 1.94, "resistivity_times_mean_free_path_1e-16_ohm_m2": 65.4, "lowest_plasma_frequency_eV": 0.52, "highest_plasma_frequency_eV": 1.59, "resistivity_times_mean_free_path_along_best_axis_1e-16_ohm_m2": 48.5, "resistivity_times_mean_free_path_along_worst_axis_1e-16_ohm_m2": 216}, "structure": {"cell": {"a": 4.338, "c": 21.234}, "sites": [["Ti", "3a", 0, 0, 0], ["Ti", "3a", 0, 0, 0.4941], ["Mn", "3a", 0, 0, 0.1204], ["Pd", "3a", 0, 0, 0.6239], ["Sb", "3a", 0, 0, 0.2428], ["Sb", "3a", 0, 0, 0.7504]], "relaxed_in": "r²SCAN", "starting_structure": "a calculated one, made by putting other elements into a structure from the Materials Project or the Crystallography Open Database and relaxing it with the learned potential PET-OMat"}, "ground_state": {"method": "r²SCAN", "program": "dft", "energy_above_hull_meV_per_atom": 30, "magnetic_order": "antiferromagnetic"}, "notes_on_the_results": {"notes": ["The plasma frequency is 1.59 eV in the ab plane and 0.52 along c, with a root mean square of 1.33. On their own k-mesh, these sums have 0.35 states per eV and atom at the Fermi level.", "The resistivity times λ is 48.5 × 10⁻¹⁶ Ω m² in the ab plane and 216 along c, with a harmonic mean of 65.4."]}, "run_times": {"this_property": ["r²SCAN single point with band energies, 8 runs (12 atoms, 432 k-points, spin-polarised): from 22 s (bands at 48 k-points) to 79 s (bands at 320 k-points) on 16 vCPUs (AMD EPYC), summing to 8.4 min.", "BoltzTraP2, band interpolation and Boltzmann transport, 4 runs (12 atoms, 10 bands): from 3 s (48 irreducible k-points) to 5 s (765 irreducible k-points) on 4 vCPUs (AMD EPYC), summing to 14 s.", "Together these used 2.2 vCPU-hours."]}}